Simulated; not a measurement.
{"formula": "Li7TaO6", "space_group": "R3", "property": "quasiparticle band gap", "method": {"name": "G₀W₀ from r²SCAN, without phonons or spin–orbit coupling, but for the values that name the coupling", "program": "dft", "known_error": "In our tests on 47 oxides of early transition metals, G₀W₀ from r²SCAN was nearly always too wide: by 0.3 eV on average against ten band gaps, and by 1.2 against 37 edges of absorption. With Ti, V or Cr that is probably partly because our basis is incomplete."}, "notes": ["For the gap with spin–orbit coupling, each band edge is moved as the coupling moves it in r²SCAN.", "Excitons absorb light below this gap: by some tens of meV in a covalent semiconductor, by up to several tenths of an eV in an oxide, and by 1 to 4 eV where molecular ions or separate groups, such as NO₂⁻ or VO₄³⁻, hold them.", "The DFT code gives the quasiparticle levels, and our own scripts extrapolate them in plane waves and k-points and interpolate them onto a denser mesh of k-points.", "Coordinates of k are in the reciprocal axes of the conventional cell."], "caution": "Some of these results are doubtful; see the notes after them.", "structure": {"cell": {"a": 5.516, "c": 14.574}, "sites": [["Li", "3a", 0, 0, 0], ["Li", "9b", 0.0059, 0.3893, 0.4619], ["Li", "9b", 0.0163, 0.7291, 0.564], ["Ta", "3a", 0, 0, 0.3475], ["O", "9b", 0.0487, 0.6766, 0.0949], ["O", "9b", 0.0555, 0.3539, 0.932]], "relaxed_in": "r²SCAN", "starting_structure": "a calculated one from the Materials Project"}, "values": {"band_gap_eV": 7.27, "gap_type": "indirect", "valence_top_at": "Γ", "conduction_bottom_at": "zone-boundary point k = (0, 0.5, 1)", "least_direct_gap_eV": 7.49, "least_direct_gap_at": "near k = (0.08, 0.44, 0.58)", "numerical_error_eV": 0.08, "quasiparticle_weight_at_valence_top": 0.78, "quasiparticle_weight_at_conduction_bottom": 0.82, "gap_between_the_same_states_in_r²SCAN_eV": 5.04, "gap_between_the_same_states_with_bare_exchange_eV": 15.2, "band_gap_with_spin_orbit_eV": 7.2, "least_direct_gap_with_spin_orbit_eV": 7.42}, "ground_state": {"method": "r²SCAN", "program": "dft", "energy_above_hull_meV_per_atom": 35, "band_gap_eV": 5.01, "band_gap_with_spin_orbit_eV": 4.96, "magnetic_order": "none"}, "notes_on_the_results": {"notes": ["In r²SCAN the conduction-band bottom is at the zone-boundary point k = (0.5, 0, 0.5), where G₀W₀'s band is too near its own bottom to tell which is lower.", "On 50 k-points, with the screening and the empty bands cut off at 100 eV, G₀W₀'s gap is an unconverged 6.92 eV. Extrapolating the mesh, from 16 and 50 points, changes that by 0.00 eV. Extrapolating the basis, by runs with harder PAW files and cutoffs of up to 260 eV on a coarser mesh, and by a remainder that is fitted to higher cutoffs in small cells, changes it by +0.35 eV. The numerical error is about ±0.08 eV, mostly from the basis."]}, "run_times": {"this_property": ["G₀W₀@r²SCAN quasiparticle energies with their ground state, 6 runs (14 atoms): from 7 s (4 k-points, 326 bands, 100 eV screening cutoff) to 35 s (50 k-points, 326 bands, 100 eV screening cutoff) on 4 vCPUs (AMD EPYC), summing to 97 s.", "r²SCAN single point with band energies, 2 runs (14 atoms, 4×4×4 k-mesh): 5 s (bands at 2 k-points) and 7 s (bands at 8 k-points) on 4 vCPUs (AMD EPYC).", "r²SCAN+SOC single point with band energies (14 atoms, 4×4×4 k-mesh, with a search for the band edges over many further k-points): 7 s on 16 vCPUs (AMD EPYC).", "Together these used 9.1 vCPU-minutes."]}}